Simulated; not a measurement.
{"formula": "GdNi12B6", "space_group": "Cmc2_1", "property": "Bader charges", "method": {"name": "r²SCAN, with Bader's analysis of the density", "program": "our DFT code", "known_error": "In our tests on over 100 crystals, our DFT code's and VASP's mean charges of an element differed by 0.01 e in the median, and by about 0.3 e at most, in perchlorates, where our DFT code's match a calculation with all the electrons."}, "notes": ["Sites are numbered by element in the order of the structure's list, and are given only where an element's atoms differ by 0.05 e or more.", "A Bader charge is not an oxidation state: in a salt it's usually smaller, and in an alloy it also counts how the atoms share the space.", "Our own script averages the atoms' charges, and gives any maximum of the density on a bond between two like atoms of a non-metal or metalloid to those atoms.", "Electrons between the atoms, as in an electride, count as an atom's unless the density has a maximum there.", "The remaining notes are on the crystal's structure and ground state.", "r²SCAN can choose the wrong magnetic order in a metal."], "caution": "The crystal's structure or ground state is in some doubt; see the notes after the results.", "structure": {"cell": {"a": 9.487, "b": 7.308, "c": 10.915}, "sites": [["Gd", "4a", 0, 0.1673, 0.0008], ["Ni", "4a", 0, 0.2201, 0.3979], ["Ni", "4a", 0, 0.432, 0.5801], ["Ni", "8b", 0.1315, 0.3264, 0.7631], ["Ni", "8b", 0.1314, 0.3429, 0.2218], ["Ni", "8b", 0.1324, 0.0137, 0.2419], ["Ni", "8b", 0.1822, 0.1865, 0.5603], ["Ni", "8b", 0.1922, 0.4646, 0.4299], ["B", "4a", 0, 0.163, 0.6611], ["B", "4a", 0, 0.4876, 0.3403], ["B", "8b", 0.2066, 0.1935, 0.3754], ["B", "8b", 0.2151, 0.4591, 0.6122]], "relaxed_in": "r²SCAN", "starting_structure": "a calculated one from the Materials Project"}, "values": {"mean_charges_e": {"Gd": 1.75, "Ni": -0.01, "B": -0.28}, "charges_of_unlike_sites_e": {"Ni1": -0.03, "Ni2": 0.07, "Ni3": -0.01, "Ni4": 0.01, "Ni5": -0.02, "Ni6": -0.03, "Ni7": -0.01, "B1": -0.29, "B2": -0.24, "B3": -0.3, "B4": -0.27}, "mean_basin_volumes_Å3": {"Gd": 16.6, "Ni": 10.5, "B": 7.7}}, "ground_state": {"method": "r²SCAN", "program": "our DFT code", "energy_above_hull_meV_per_atom": 0, "magnetic_order": "antiferromagnetic", "kind_of_order_is_decided_in_this_method": false}, "notes_on_the_results": {"notes": ["The remaining notes are on the crystal's structure and ground state.", "The magnetic order is undecided, since the lowest states are too close to rank with confidence."]}, "run_times": {"this_property": ["Our DFT code, r²SCAN single point with Bader charges (38 atoms, 288 k-points, spin-polarised): 18 min on 16 vCPUs (Intel Xeon)."]}}